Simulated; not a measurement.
{"formula": "V2MoSe2S4", "space_group": "P3m1", "property": "plasma frequency and Fermi velocity", "method": {"name": "r²SCAN+rVV10", "program": "The DFT code and BoltzTraP2 26.3.1", "known_error": "In our tests on 28 metals, its plasma frequencies missed the measured ones by 13% in the median and were mostly too high, most of all in the magnets Fe and FeSn, at 1.7 and 2.6 times the measured."}, "notes": ["BoltzTraP2 interpolated the bands from 370 irreducible k-points. The sums over the Fermi surface are at 300 K, without spin–orbit coupling. The plasma frequency is Drude's, unscreened. All electrons are taken to have one mean free path λ, which isn't calculated. Correlations that make electrons heavier are left out.", "These are the figures of the magnetic order that is given, and can change much with that order.", "The remaining notes are on the crystal's structure and ground state.", "r²SCAN+rVV10 can give a metal moments that are too large, or that the real one lacks, and can choose the wrong order."], "caution": "Some of these results are doubtful; see the notes after them.", "structure": {"cell": {"a": 3.221, "c": 19.275}, "sites": [["V", "1a", 0, 0, 0], ["V", "1b", "1/3", "2/3", 0.3143], ["Mo", "1a", 0, 0, 0.6426], ["Se", "1b", "1/3", "2/3", 0.555], ["Se", "1b", "1/3", "2/3", 0.7301], ["S", "1a", 0, 0, 0.2381], ["S", "1a", 0, 0, 0.3906], ["S", "1b", "1/3", "2/3", 0.0763], ["S", "1b", "1/3", "2/3", 0.9237]], "relaxed_in": "r²SCAN+rVV10", "starting_structure": "a calculated one from the Alexandria database"}, "values": {"plasma_frequency_eV": 0.5, "rms_fermi_velocity_1e5_m_per_s": 1.07, "resistivity_times_mean_free_path_1e-16_ohm_m2": 234, "lowest_plasma_frequency_eV": 0.06, "highest_plasma_frequency_eV": 0.61, "resistivity_times_mean_free_path_along_best_axis_1e-16_ohm_m2": 157, "resistivity_times_mean_free_path_along_worst_axis_1e-16_ohm_m2": null, "spin_polarisation_of_current_percent": 1}, "ground_state": {"method": "r²SCAN+rVV10", "program": "dft", "energy_above_hull_meV_per_atom": 56, "magnetic_order": "ferrimagnetic", "kind_of_order_is_decided_in_this_method": false}, "notes_on_the_results": {"notes": ["The plasma frequency is 0.61 eV in the ab plane and 0.06 along c, with a root mean square of 0.50.", "The resistivity times λ is 157 × 10⁻¹⁶ Ω m² in the ab plane and 9400 along c, with a harmonic mean of 234. A product of over 999 isn't given as a value, since it is only rough, and the k-mesh's noise can make it far too low.", "The mean plasma frequency is 0.35 eV for the spin of the positive moments and 0.36 eV for the spin of the negative moments, which add in squares. In these sums the two spins have 0.08 and 0.08 states per eV and atom, with root-mean-square velocities of 1.06 and 1.08 × 10⁵ m/s. With one relaxation time, the current's spin polarisation is 1%, in favour of the spin of the negative moments.", "A plasma frequency under 0.2 eV may be mostly the k-mesh's noise.", "In this method it has few carriers, whose number rests on a slight overlap of the bands, so these figures are only rough.", "The remaining notes are on the crystal's structure and ground state.", "The magnetic order is undecided, since the lowest states are too close to rank with confidence. Its opposed V moments are equal, as in an antiferromagnet, and it counts as ferrimagnetic only because no symmetry relates their sites.", "The ground state's bands, in r²SCAN+rVV10, touch or overlap only slightly, and that functional can close a real gap."]}, "run_times": {"this_property": ["r²SCAN+rVV10 single point with band energies, 5 runs (9 atoms, 900 k-points, spin-polarised): from 34 s (bands at 54 k-points) to 80 s (bands at 370 k-points) on 16 vCPUs (AMD EPYC), summing to 4.1 min.", "BoltzTraP2, band interpolation and Boltzmann transport, 3 runs (9 atoms, 8 bands): from 3 s (54 irreducible k-points) to 5 s (370 irreducible k-points) on 4 vCPUs (AMD EPYC), summing to 12 s.", "Together these used 67 vCPU-minutes."]}}